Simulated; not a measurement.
{"formula": "Ba2DySbO6", "space_group": "Fm-3m", "property": "orbital make-up of the electronic states", "method": {"name": "r²SCAN, with Löwdin's projections of the states", "program": "our DFT code", "known_error": "In our tests on 61 crystals, our DFT code and VASP agreed within 0.05 eV on a centre and 1 point on a share nine times in ten, but another choice of orbitals often changes a share by 10 to 60% of itself, and typically moves a centre by 0.1 eV, or by 0.3 for an early metal's d and 0.7 for a metal's p."}, "notes": ["Our DFT code projects the states on free atoms' orbitals, made orthogonal by Löwdin's method, and our own script averages over energy, so counts and shares are approximate.", "A shell's centre is the mean energy of the middle 80% of its filled states, over all its element's atoms, and its marks are the means around their 10% and 90% points. Its count includes its share of the bonds, so a formally empty shell has one too.", "What a shell has below the lowest energy that is counted, as in the 2s bands of N, O and F, is left out, so its count can be short.", "Energies are from the valence-band top, and states are counted down to −12 eV, or −17 for Ba 5p and Sb 5s. A shell may have gaps between its marks, so its centre is a mean and needn't be a level. Weight in a distant band can pull a mark far out, and the centre too.", "The shares of the highest filled and the lowest empty state are means over any states that are degenerate with them. Those within 0.3 eV can differ, since a flatter band nearby can outweigh that state.", "The empty d shell of Ba is projected on for the shares, and not for the counts.", "The d shells of Ba and Dy are wide enough to take in part of the neighbours' states, so their weight in the filled states can be too high.", "These states are calculated without spin–orbit coupling, which would split Ba 5p and Sb 5p.", "The remaining notes are on the crystal's structure and ground state.", "Dy is calculated as trivalent, with its 4f electrons held in the core, so their moment and levels are left out. Its PAW file is pslibrary's, regenerated with an added f projector that was set by agreement with VASP.", "The gap in r²SCAN is usually too narrow, but the 4f levels that are left out, above all Pr's and Tb's, can really lie inside a wide gap, and make the real one narrower still.", "The ground state's values with spin–orbit coupling are our DFT code's without it, plus the changes that VASP finds in r²SCAN, since our DFT code can't add it with our PAW files that hold 4f electrons in the core."], "caution": "Some of these results are doubtful; see the notes after them.", "structure": {"cell": {"a": 8.434}, "sites": [["Ba", "8c", 0.25, 0.25, 0.25], ["Dy", "4a", 0, 0, 0], ["Sb", "4b", 0.5, 0.5, 0.5], ["O", "24e", 0.2639, 0, 0]], "relaxed_in": "r²SCAN", "starting_structure": "a measured one from the Crystallography Open Database"}, "values": {"filled_shells": {"Ba 5p": {"electrons_per_atom": 5.9, "centre_eV": -10.65, "lower_mark_eV": -10.9, "upper_mark_eV": -10.1}, "Dy 5d": {"electrons_per_atom": 1.4, "centre_eV": -2.48, "lower_mark_eV": -6.9, "upper_mark_eV": -1.2}, "Sb 5s": {"electrons_per_atom": 0.7, "centre_eV": -7.23, "lower_mark_eV": -7.4, "upper_mark_eV": -7.0}, "Sb 5p": {"electrons_per_atom": 1.1, "centre_eV": -4.01, "lower_mark_eV": -4.5, "upper_mark_eV": -3.3}, "O 2p": {"electrons_per_atom": 5.1, "centre_eV": -1.66, "lower_mark_eV": -4.4, "upper_mark_eV": -0.4}}, "shares_within_0.3_eV_of_the_valence_band_top_percent": {"O 2p": 97, "Ba 5d": 2, "the rest": 1}, "shares_within_0.3_eV_of_the_conduction_band_bottom_percent": {"Sb 5s": 26, "O 2p": 23, "Dy 5d": 1, "the rest": 50}, "shares_of_the_highest_filled_state_percent": {"O 2p": 99, "the rest": 1}, "shares_of_the_lowest_empty_state_percent": {"Sb 5s": 24, "O 2p": 20, "the rest": 56}}, "ground_state": {"method": "r²SCAN", "program": "our DFT code", "energy_above_hull_meV_per_atom": 0, "magnetic_order_without_4f_moments": "none"}, "notes_on_the_results": {"notes": ["The highest energy at which Ba 5p holds most of the states is −10.44 eV, and the next band begins 2.75 eV above that.", "The rest of the states lies in shells that aren't named, such as most elements' outer s, or in no orbital, as between the atoms. At the conduction-band bottom it is so large that the named shells are a poor description. Most metals' empty p shells aren't projected on, so their neighbours' counts and shares take in part of that weight."]}, "run_times": {"this_property": ["Our DFT code, r²SCAN single point with density of states, 2 runs (10 atoms, 5×5×5 k-mesh, 12×12×12 k-mesh for the density of states): 7 s each on 16 vCPUs (AMD EPYC).", "Of these, the runs added for the analysis of the shells (methods run: r²SCAN) used 1.9 vCPU-minutes.", "Of these, the runs added for the analysis of the band edges (methods run: r²SCAN) used 1.9 vCPU-minutes.", "A calculation may also rest on runs that weren't added for it."]}}